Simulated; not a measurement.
{"defect": "interstitial O", "place": "5.1 Å into the amorphous SiO₂ from interface 2, the N face, (000-1), of GaN under SiO₂", "stack": "SiO₂ on the polar faces of GaN", "series": ["interstitial O in a stack of SiO₂ on the polar faces of GaN, by its depth at interface 2, the N face, (000-1), of GaN under SiO₂"], "model": "The clean cell has 266 atoms and is 11.5 × 11.5 Å in the plane. It repeats 12 Å of GaN and 13 Å of amorphous SiO₂, with no vacuum. In the plane the GaN has r²SCAN's lattice constant (a = 3.184 Å). The film is one small, fully bonded network of about 2.3 g/cm³, which stands in for the glass. Interface 1 has 12 Ga–O bonds to the film. Interface 2 has seven N–Si and four N–Ga bonds to the film, with four Ga atoms in the film beside it. Both faces' bonding was chosen by counting electrons, to fill every bond and to offset the crystal's polarisation. The cell has one threefold Ga atom and three threefold O atoms. The cell is one of 48 networks that were annealed by switching bonds under a model of springs, with six H atoms on chosen sorts of site. The learned potential PET-MAD relaxed the lowest, and r²SCAN chose among eight for a low energy, a clean gap, a small field in the channel and a usual density. The cell was aged until 47 anneals and pushes with PET-MAD proposed nothing that r²SCAN put 0.01 eV lower. r²SCAN then relaxed its atoms and its period. A real interface has many local structures, and this is only one.", "method": "Plane-wave PAW DFT in our DFT code, with waves that fade out about a cutoff of 510 eV and end at 561, the one k-point (¼, ¼, ¼) and 0.01 eV of Gaussian smearing. The meta-GGA r²SCAN and the screened hybrid HSE06 each relaxed all the atoms, at a fixed lattice. The learned potential PET-MAD, which knows no charge, relaxed 76 starts near this site and proposed 18 forms. Rough neutral single points, and then the relaxed states' orbitals, suggested which charges could be stable with the Fermi level between about -1.0 and 4.8 eV on HSE06's scale below. No charge past ±4 was tried, nor past ±2 in a cell that differs from the clean one only by an O atom or an added H. r²SCAN relaxed the likeliest forms, and some that were built by rule, with the charge +2, +1, 0, −1 or −2. In each charge that it held, it also relaxed any new form among the lowest two that another learned potential found from those forms and 32 or more distortions. That search had two rounds, whose starts and forms are counted together, repeats included. The second had more and other distortions, and handed up to twice as many forms to r²SCAN. At the last, one or more charges were also relaxed from the next charge's atoms. HSE06 relaxed the lowest of them and further starts, with the charge +2, +1, 0, −1 or −2. Each charge's lowest state was then solved again, in every functional, with a free spin and a search for lower electronic states. A charge counts only if it stays at the defect. Its periodic images are removed by this study's own solution of Komsa and Pasquarello's model, with a Gaussian charge and a fitted dipole between layers of calculated permittivity, lined up at the far atoms. As a check, HSE06 relaxed each state again in a cell of twice the area, without that search. A layer's band edges are calculated apart, in the same functional on a k-mesh, and lined up by the potential at its inner atoms. They are the bulk material's, and lack a thin layer's confinement, though a monolayer's are those of the lone sheet. A crystal's have r²SCAN's shift from spin–orbit coupling, which nothing else has, and a glass's lie in the tails of its bands. No energy has vibrations or temperature.", "known_errors": "Against 10 measured levels of dangling bonds at Si and SiC under SiO₂, HSE06 was 0.58 eV off on average (28% of the gap). That failed our check, as it did no better between like cases than predicting no change. On Si its +1/0 levels were on average 0.31 eV too low (28%), and its 0/−1 levels 0.13 eV too high (12%). On SiC those of a C adatom over a second-layer C, which may not be the measured centre, were 2.01 eV too high (62%). On the hollow site, which was tried afterwards, its +1/0 level was 0.43 eV too low (13%), and its 0/−1 level 0.92 eV too high (28%). Against 46 measured levels of main-group defects in bulk crystals, placed in the middle of such stacks' channels, HSE06 gave a value for 43, and was 0.13 eV off on average (7% of the gap). That missed our marks, but beat predicting no change between like cases. Against 24 measured levels of transition metals placed likewise, HSE06 was 0.18 eV off on average (13% of the gap). That passed our check. Against 9 measured levels in insulators, which are less surely assigned, HSE06 gave a value for 7, and was 0.54 eV off on average (8% of the insulator's calculated gap), mostly too low. That missed our marks, but beat predicting no change between like cases. Against 36 measured valence offsets at insulators, HSE06 was 0.73 eV off on average (36% of their size), mostly too low. That missed our marks, but beat predicting no change between like cases. HSE06's isotropic hyperfine couplings were a median of 22% from 9 measured ones. That missed our marks, but beat predicting no change between like cases. This stack's HSE06 barrier for holes from GaN into amorphous SiO₂, at its (0001) face, is 1.16 eV (53%) under the median of 4 laboratories' measurements, which span 1.4 eV. This stack's HSE06 barrier for holes from GaN into amorphous SiO₂, at its (000-1) face, is 1.60 eV (60%) under the median of 2 laboratories' measurements, which span 1.1 eV. This stack's HSE06 barrier for electrons from GaN into amorphous SiO₂, at its (0001) face, is 0.31 eV (11%) over one laboratory's measurement. This stack's HSE06 barrier for electrons from GaN into amorphous SiO₂, at its (000-1) face, is 1.10 eV (52%) over one laboratory's measurement. A 4×4 k-mesh moved r²SCAN's formation energies of seven defects by up to 0.03 eV (about 1%) in a stack on Si that is 12 Å wide, and a Si vacancy's by 0.18 eV (about 5%) in one of 11 Å. The search for forms had one round unless the method says two, and it can miss a lower one, above all in a glass. After one round, a harder search put some charge over 0.1 eV lower in r²SCAN in 18 of 70 random defects, by 0.55 eV on average (19% of those formation energies) and up to 1.3. After two, a third round did so in 8 of 50 others, by 0.47 eV on average (23% of those formation energies) and up to 1.0. A state with fewer than two unpaired electrons had our DFT code's light search for lower electronic states, and its standard one lowered none of 180 such states. In 139 defects, VASP's r²SCAN levels on the same structures differed by 0.02 eV on average (0.8% of the first layer's HSE06 gap).", "notes": ["In HSE06's charge −2 the added atom has pushed one of the stack's own over 2 Å away. The place given is the added atom's, and the trap may lie several Å from it.", "A cell of twice the area moves HSE06's energy of charge −2 by +0.34 eV, so the values aren't converged to better than that.", "In HSE06 the far atoms' potential fits the model of charge −2 poorly, so its correction is less sure.", "The defect may have further levels in its own layer's wider gap, since a charge whose orbital lies in the bands of GaN can't be kept on it here.", "In charge −2 it lies 2.7 Å into the amorphous SiO₂ from interface 2, the N face, (000-1), of GaN under SiO₂.", "At a level outside the gap of GaN, one of the two charges would in time give its carrier to those bands. It stays at the defect here, since this thin cell's gap is wider or its own atoms hold it."], "conventions": "Edges, levels and orbitals count from each functional's own valence edge of GaN, where that layer comes nearest to the defect. A formation energy has the Fermi level there, and exchanges atoms with O₂ molecules. Atoms keep their numbers in the clean stack. The near atoms' places count from the defect's centre, with z across the layers. Each is at its periodic image nearest that, so a bond may cross the cell's edge. An IAO charge is an atom's charge in our DFT code's intrinsic atomic orbitals. A distortion includes any shift of whole layers against each other, which so small a cell can exaggerate.", "band_edges_eV": {"HSE06": {"GaN": {"valence": 0.0, "conduction": 3.21}, "amorphous SiO₂": {"valence": -1.03, "conduction": 6.44}}, "HISS": {"GaN": {"valence": 0.0, "conduction": 4.06}, "amorphous SiO₂": {"valence": -1.29, "conduction": 7.25}}, "TASK": {"GaN": {"valence": 0.0, "conduction": 3.11}, "amorphous SiO₂": {"valence": -0.87, "conduction": 7.63}}, "r²SCAN": {"GaN": {"valence": 0.0, "conduction": 2.36}, "amorphous SiO₂": {"valence": -0.75, "conduction": 5.61}}, "G₀W₀ from HSE06, in the bulk crystal, on HSE06's scale, with no like correction to the defect's levels": {"known_error": "G₀W₀'s edges aren't shown to be better than the hybrids'. It has no vertex terms or vibrations, its gap of Si is 1.41 eV, or 26% over the 1.12 measured at room temperature, and a start from r²SCAN made seven crystals' gaps 6 to 15% narrower.", "GaN": {"valence": -0.8, "conduction": 3.11}}}, "lowest held charges as the Fermi level rises through the gap of GaN": {"HSE06": ["+1", "0", "−2"], "HISS": ["+1", "0", "−2"], "TASK": ["0", "−2"], "r²SCAN": ["0", "−2"]}, "charge_transition_levels": [{"charges": "+1/0", "eV": {"HSE06": 0.38, "HISS": 0.64, "TASK": -0.08, "r²SCAN": -0.02}, "against GaN": {"in the gap": ["HSE06", "HISS"], "under the valence edge": ["TASK", "r²SCAN"]}, "in_HSE06": {"both_charges_can_be_the_lowest": true, "mass_weighted_distortion_angstrom_root_u": 2.5, "from the edges of GaN, eV": {"over_valence": 0.38, "under_conduction": 2.83}, "from the edges of amorphous SiO₂, eV": {"over_valence": 1.41, "under_conduction": 6.06}, "at the fixed atoms of charge +1": {"vertical_level_eV": 2.11, "relaxation_energy_eV": 1.73}, "eV in a cell of twice the area": 0.35}}, {"charges": "0/−1", "eV": {"HSE06": 3.23, "HISS": 3.55, "TASK": 2.39, "r²SCAN": 2.47}, "against GaN": {"over the conduction edge": ["HSE06", "r²SCAN"], "in the gap": ["HISS", "TASK"]}, "in_HSE06": {"both_charges_can_be_the_lowest": false, "mass_weighted_distortion_angstrom_root_u": 8.7, "note": "The two charges differ in their bonds, so the distortion and any relaxation energy include that rebonding, which may have a barrier.", "from the edges of GaN, eV": {"over_valence": 3.23, "under_conduction": -0.02}, "from the edges of amorphous SiO₂, eV": {"over_valence": 4.26, "under_conduction": 3.22}, "at the fixed atoms of charge −1": {"vertical_level_eV": 0.5, "relaxation_energy_eV": 2.73}, "eV in a cell of twice the area": 3.24}}, {"charges": "0/−2", "eV": {"HSE06": 1.65, "HISS": 1.98, "TASK": 0.48, "r²SCAN": 0.95}, "against GaN": {"in the gap": ["HSE06", "HISS", "TASK", "r²SCAN"]}, "in_HSE06": {"both_charges_can_be_the_lowest": true, "mass_weighted_distortion_angstrom_root_u": 21.7, "note": "The two charges differ in their bonds, so the distortion and any relaxation energy include that rebonding, which may have a barrier.", "from the edges of GaN, eV": {"over_valence": 1.65, "under_conduction": 1.56}, "from the edges of amorphous SiO₂, eV": {"over_valence": 2.68, "under_conduction": 4.8}, "eV in a cell of twice the area": 1.83}}, {"charges": "−1/−2", "eV": {"HSE06": 0.07, "HISS": 0.42, "TASK": -1.44, "r²SCAN": -0.57}, "against GaN": {"in the gap": ["HSE06", "HISS"], "under the valence edge": ["TASK", "r²SCAN"]}, "in_HSE06": {"both_charges_can_be_the_lowest": false, "mass_weighted_distortion_angstrom_root_u": 18.7, "note": "The two charges differ in their bonds, so the distortion and any relaxation energy include that rebonding, which may have a barrier.", "from the edges of GaN, eV": {"over_valence": 0.07, "under_conduction": 3.14}, "from the edges of amorphous SiO₂, eV": {"over_valence": 1.1, "under_conduction": 6.37}, "eV in a cell of twice the area": 0.42}}], "U = E(q+1) + E(q−1) − 2E(q), in eV, by q": {"0": {"HSE06": 2.85, "HISS": 2.91, "TASK": 2.48, "r²SCAN": 2.49}, "−1": {"HSE06": -3.16, "HISS": -3.13, "TASK": -3.83, "r²SCAN": -3.03}}, "charge_states": [{"charge": "+1", "formation_energy_eV": {"HSE06": 1.01, "HISS": 0.67, "r²SCAN": 1.36}, "in_HSE06": {"net_spin_moment_mu_B": 1, "atoms": [{"atom": "O267", "bonds_angstrom": {"O236": 1.296, "Si183": 1.816}, "bond_angles_degrees": [106.7], "iao_charge": -0.17}, {"atom": "O236", "bonds_angstrom": {"O267": 1.296, "Si190": 1.794}, "bond_angles_degrees": [125.1], "iao_charge": -0.17, "iao_charge_in_the_clean_stack": -0.9}, {"atom": "Si183", "bonds_angstrom": {"O249": 1.577, "O210": 1.578, "O212": 1.581, "O267": 1.816}, "bond_angles_degrees": [100.6, 102.7, 109.0, 113.1, 114.6, 115.0], "iao_charge": 1.85, "iao_charge_in_the_clean_stack": 1.84}], "new_bonds_angstrom": {"Si183–O267": 1.82, "O236–O267": 1.3}, "broken_bonds_angstrom": {"Si183–O236": 2.52}, "largest_move_of_a_host_atom_angstrom": {"within 5 Å": 0.79, "beyond": 0.34}, "hirshfeld_spins": {"O236": 0.46, "O267": 0.44}, "hyperfine_couplings_MHz": [{"atom": "O236", "isotope": "O-17", "isotropic": -57.9, "principal_values": [-237.7, 30.2, 33.8]}, {"atom": "O267", "isotope": "O-17", "isotropic": -46.9, "principal_values": [-216.5, 35.6, 40.1]}, {"atom": "O158", "isotope": "O-17", "isotropic": -10.7, "principal_values": [-17.6, -7.3, -7.2]}, {"atom": "Si183", "isotope": "Si-29", "isotropic": 12.8, "principal_values": [11.4, 13.4, 13.7]}], "localised_orbitals": [{"eV": 0.82, "spin": "down", "filling": 0.0, "share_on_the_near_atoms": 0.98, "largest_shares": {"O236": 0.45, "O267": 0.43}}], "included_correction_for_periodic_images_eV": 0.17, "near_atoms_angstrom": {"O267": [0.02, 0.12, 0.02], "O236": [-0.02, 1.41, 0.0], "Si183": [-1.37, -0.41, 1.07], "O210": [-1.87, -1.68, 0.27], "O212": [-2.37, 0.81, 0.96], "O249": [-0.84, -0.72, 2.52], "Si190": [0.64, 2.43, -1.33], "O264": [0.36, 1.55, -2.61], "O158": [0.86, 2.07, 2.35], "O231": [2.16, 2.72, -1.05], "O224": [-3.02, 1.34, -1.54], "Si193": [-3.19, 1.83, -0.01], "O160": [1.66, -0.46, 3.39], "O215": [-0.06, -3.62, -1.2], "O234": [-0.32, 3.66, -1.04], "Si199": [-3.17, -2.26, -0.53], "O218": [-3.48, -1.25, -1.76]}}, "change of HSE06's formation energy in a cell of twice the area, eV": 0.01, "higher_forms_without_the_electronic_search": {"HSE06": [{"eV_higher": 0.18, "net_spin_moment_mu_B": 1, "new_bonds_angstrom": {"O160–O267": 1.33}}], "r²SCAN": [{"eV_higher": 0.19, "net_spin_moment_mu_B": 1, "new_bonds_angstrom": {"Si183–O267": 1.71, "O236–O267": 1.4}, "broken_bonds_angstrom": {"Si183–O236": 2.4}}, {"eV_higher": 0.34, "net_spin_moment_mu_B": 1, "new_bonds_angstrom": {"Si179–O267": 1.76, "O249–O267": 1.35}, "broken_bonds_angstrom": {"Si179–O249": 2.6}}, {"eV_higher": 0.52, "net_spin_moment_mu_B": 1, "new_bonds_angstrom": {"Si183–O267": 1.72, "O249–O267": 1.36}, "broken_bonds_angstrom": {"Si183–O249": 2.54}}]}}, {"charge": "0", "formation_energy_eV": {"HSE06": 1.39, "HISS": 1.31, "r²SCAN": 1.33}, "in_HSE06": {"net_spin_moment_mu_B": 0, "atoms": [{"atom": "O267", "bonds_angstrom": {"O236": 1.429, "Si183": 1.666}, "bond_angles_degrees": [103.3], "iao_charge": -0.47}, {"atom": "Si183", "bonds_angstrom": {"O210": 1.605, "O212": 1.606, "O249": 1.611, "O267": 1.666}, "bond_angles_degrees": [106.4, 108.3, 108.5, 109.2, 110.2, 114.0], "iao_charge": 1.85, "iao_charge_in_the_clean_stack": 1.84}, {"atom": "O236", "bonds_angstrom": {"O267": 1.429, "Si190": 1.641}, "bond_angles_degrees": [121.4], "iao_charge": -0.49, "iao_charge_in_the_clean_stack": -0.9}], "new_bonds_angstrom": {"Si183–O267": 1.67, "O236–O267": 1.43}, "broken_bonds_angstrom": {"Si183–O236": 2.43}, "largest_move_of_a_host_atom_angstrom": {"within 5 Å": 0.8, "beyond": 0.27}, "localised_orbitals": [{"eV": 0.1, "spin": "both", "filling": 1.0, "share_on_the_near_atoms": 0.96, "largest_shares": {"O236": 0.41, "O267": 0.4}}], "included_correction_for_periodic_images_eV": 0.0, "near_atoms_angstrom": {"O267": [0.0, 0.0, 0.0], "O236": [-0.07, 1.43, -0.02], "Si183": [-1.27, -0.43, 0.99], "O210": [-1.85, -1.81, 0.4], "Si190": [0.56, 2.3, -1.26], "O212": [-2.42, 0.68, 0.94], "O249": [-0.84, -0.68, 2.53], "O264": [0.28, 1.54, -2.65], "O158": [0.88, 2.09, 2.39], "O231": [2.14, 2.59, -1.15], "Si193": [-3.14, 1.77, 0.0], "O224": [-3.03, 1.35, -1.56], "O234": [-0.26, 3.67, -1.04], "O160": [1.69, -0.45, 3.42], "O215": [-0.06, -3.65, -1.19], "Si199": [-3.12, -2.28, -0.47], "O218": [-3.4, -1.26, -1.7]}}, "change of HSE06's formation energy in a cell of twice the area, eV": -0.02, "higher_forms_without_the_electronic_search": {"HSE06": [{"eV_higher": 0.11, "net_spin_moment_mu_B": 0, "new_bonds_angstrom": {"Si183–O267": 1.65, "O236–O267": 1.43}, "broken_bonds_angstrom": {"Si183–O236": 2.4}}], "r²SCAN": [{"eV_higher": 0.13, "net_spin_moment_mu_B": 0, "new_bonds_angstrom": {"Si183–O267": 1.65, "O236–O267": 1.46}, "broken_bonds_angstrom": {"Si183–O236": 2.39}}, {"eV_higher": 0.32, "net_spin_moment_mu_B": 0, "new_bonds_angstrom": {"Si179–O267": 1.65, "O249–O267": 1.46}, "broken_bonds_angstrom": {"Si179–O249": 2.62}}, {"eV_higher": 0.47, "net_spin_moment_mu_B": 0, "new_bonds_angstrom": {"Si183–O267": 1.66, "O249–O267": 1.45}, "broken_bonds_angstrom": {"Si183–O249": 2.53}}, {"eV_higher": 0.74, "net_spin_moment_mu_B": 0, "new_bonds_angstrom": {"O160–O267": 1.52, "Si206–O267": 1.7}}, {"eV_higher": 1.22, "net_spin_moment_mu_B": 2, "new_bonds_angstrom": {"Si183–O267": 1.88}}, {"eV_higher": 1.43, "net_spin_moment_mu_B": 0, "new_bonds_angstrom": {"Si206–O267": 1.72, "O246–O267": 1.52}}]}}, {"charge": "−1", "formation_energy_eV": {"HSE06": 4.62, "HISS": 4.86, "r²SCAN": 3.8}, "in_HSE06": {"net_spin_moment_mu_B": 1, "atoms": [{"atom": "O267", "bonds_angstrom": {"Si183": 1.689}, "iao_charge": -0.56}], "new_bonds_angstrom": {"Si183–O267": 1.69}, "largest_move_of_a_host_atom_angstrom": {"within 5 Å": 0.38, "beyond": 0.24}, "hirshfeld_spins": {"O267": 0.87}, "hyperfine_couplings_MHz": [{"atom": "O267", "isotope": "O-17", "isotropic": -41.5, "principal_values": [-320.1, 97.0, 98.4]}, {"atom": "O236", "isotope": "O-17", "isotropic": -38.0, "principal_values": [-58.9, -27.7, -27.5]}, {"atom": "Si183", "isotope": "Si-29", "isotropic": 43.5, "principal_values": [41.7, 43.7, 45.0]}, {"atom": "O249", "isotope": "O-17", "isotropic": -22.3, "principal_values": [-31.4, -17.8, -17.6]}], "localised_orbitals": [{"eV": 0.45, "spin": "down", "filling": 1.0, "share_on_the_near_atoms": 0.84, "largest_shares": {"O267": 0.22, "O212": 0.22, "O210": 0.2, "O236": 0.08}}, {"eV": 1.01, "spin": "up", "filling": 1.0, "share_on_the_near_atoms": 0.96, "largest_shares": {"O267": 0.73}}, {"eV": 1.61, "spin": "down", "filling": 1.0, "share_on_the_near_atoms": 0.98, "largest_shares": {"O267": 0.81}}, {"eV": 5.64, "spin": "down", "filling": 0.0, "share_on_the_near_atoms": 0.8, "largest_shares": {"O267": 0.68}}], "included_correction_for_periodic_images_eV": 0.18, "near_atoms_angstrom": {"O236": [-0.11, 0.85, -0.25], "Si183": [-0.8, -0.2, 0.91], "O267": [0.71, -0.95, 0.85], "O210": [-1.75, -1.41, 0.25], "Si190": [0.49, 2.02, -1.13], "O212": [-2.11, 0.91, 1.1], "O249": [-0.8, -0.51, 2.61], "O264": [0.27, 1.57, -2.67], "O158": [0.92, 2.1, 2.3], "O231": [2.08, 2.32, -0.96], "Si193": [-3.03, 1.76, 0.13], "O224": [-2.99, 1.3, -1.44], "O234": [-0.26, 3.45, -0.88], "Si199": [-2.99, -2.12, -0.43], "O215": [0.05, -3.62, -1.14], "O160": [1.78, -0.44, 3.48], "O218": [-3.42, -1.3, -1.77]}}, "change of HSE06's formation energy in a cell of twice the area, eV": -0.01}, {"charge": "−2", "formation_energy_eV": {"HSE06": 4.68, "HISS": 5.27, "r²SCAN": 3.23}, "in_HSE06": {"net_spin_moment_mu_B": 0, "atoms": [{"atom": "O267", "bonds_angstrom": {"Si183": 1.626, "Si179": 1.661}, "bond_angles_degrees": [128.8], "iao_charge": -0.89}, {"atom": "N11", "bonds_angstrom": {"Ga23": 1.868, "Ga27": 1.872, "Ga24": 1.895, "Ga56": 2.217}, "bond_angles_degrees": [89.0, 89.8, 107.8, 113.6, 119.6, 124.0], "iao_charge": -0.92, "iao_charge_in_the_clean_stack": -0.92}, {"atom": "Si206", "bonds_angstrom": {"O160": 1.616, "O246": 1.626, "O249": 1.641, "O251": 1.663}, "bond_angles_degrees": [95.8, 101.9, 105.2, 112.3, 117.2, 124.4], "iao_charge": 1.77, "iao_charge_in_the_clean_stack": 1.72}, {"atom": "N12", "bonds_angstrom": {"Ga17": 1.821, "Ga19": 1.831, "Ga24": 1.84}, "bond_angles_degrees": [115.7, 116.5, 124.1], "iao_charge": -0.94, "iao_charge_in_the_clean_stack": -0.86}, {"atom": "Ga157", "bonds_angstrom": {"O158": 1.781, "O159": 1.815, "O160": 1.88, "O249": 1.945}, "bond_angles_degrees": [78.4, 97.0, 102.8, 123.0, 125.4, 127.0], "iao_charge": 1.2, "iao_charge_in_the_clean_stack": 1.11}, {"atom": "Ga24", "bonds_angstrom": {"N12": 1.84, "N11": 1.895, "O249": 1.919, "N6": 2.03}, "bond_angles_degrees": [92.5, 95.6, 102.5, 116.5, 118.4, 121.0], "iao_charge": 0.92, "iao_charge_in_the_clean_stack": 0.84}, {"atom": "N39", "bonds_angstrom": {"Ga51": 1.835, "Ga57": 1.855, "Ga56": 1.858}, "bond_angles_degrees": [116.4, 117.0, 117.7], "iao_charge": -0.92, "iao_charge_in_the_clean_stack": -0.85}, {"atom": "Ga56", "bonds_angstrom": {"N39": 1.858, "N38": 1.96, "N42": 1.974, "N11": 2.217}, "bond_angles_degrees": [83.4, 83.8, 90.4, 116.2, 121.0, 121.3], "iao_charge": 0.88, "iao_charge_in_the_clean_stack": 0.85}], "new_bonds_angstrom": {"N11–Ga56": 2.22, "Ga24–O249": 1.92, "Ga157–O249": 1.94, "Si179–O267": 1.66, "Si183–O267": 1.63, "Si206–O249": 1.64}, "broken_bonds_angstrom": {"N11–Si206": 3.3, "N12–Ga157": 3.75, "Ga24–N39": 2.81, "Ga56–N71": 2.39, "Ga136–O153": 2.85, "Si179–O249": 3.28, "Si183–O249": 4.2}, "largest_move_of_a_host_atom_angstrom": {"within 5 Å": 2.75, "beyond": 0.6}, "included_correction_for_periodic_images_eV": 0.1, "near_atoms_angstrom": {"O236": [-0.14, 0.61, -0.12], "Si183": [-1.25, -0.08, 0.85], "Si190": [0.32, 1.87, -1.05], "O210": [-1.78, -1.47, 0.21], "O267": [-0.81, -0.39, 2.39], "O212": [-2.5, 0.93, 0.93], "O160": [2.04, -0.92, 1.75], "O264": [0.08, 1.41, -2.59], "O158": [1.0, 2.12, 1.89], "O231": [1.88, 2.26, -0.96], "Ga157": [1.98, 0.79, 2.54], "O234": [-0.52, 3.22, -0.77], "Si199": [-3.07, -2.17, -0.45], "O224": [-3.2, 1.39, -1.57], "O215": [0.01, -3.66, -1.13], "Si193": [-3.36, 1.89, -0.03], "Si206": [1.7, -1.7, 3.12], "O218": [-3.53, -1.25, -1.72], "Si179": [-1.78, -0.66, 3.71], "O246": [0.32, -2.52, 3.39], "O249": [1.47, -0.36, 4.04], "O159": [3.34, 1.65, 3.38], "O251": [2.92, -2.74, 3.58], "N6": [-1.21, -0.86, 5.45], "Ga24": [0.72, -0.34, 5.8], "N12": [1.04, 1.44, 6.12], "N11": [1.91, -1.67, 6.41], "Ga17": [-0.25, 2.64, 6.6], "Ga19": [2.76, 1.87, 6.55], "Ga23": [1.52, -3.5, 6.45], "Ga27": [3.7, -1.11, 6.46], "N39": [0.54, -0.35, 8.61], "Ga56": [1.89, -1.63, 8.63], "Ga51": [-1.15, -0.88, 9.08], "Ga57": [1.04, 1.38, 9.06], "N38": [1.47, -3.54, 8.44], "N42": [3.79, -1.13, 8.43]}}, "change of HSE06's formation energy in a cell of twice the area, eV": 0.34, "higher_forms_without_the_electronic_search": {"HSE06": [{"eV_higher": 0.08, "net_spin_moment_mu_B": 0, "new_bonds_angstrom": {"N12–Ga57": 2.19, "Ga24–O249": 2.0, "Ga157–O249": 1.87, "Si179–O267": 1.72, "Si183–O267": 1.58}, "broken_bonds_angstrom": {"N12–Ga157": 3.69, "Ga136–O153": 2.83, "Si183–O249": 3.83}}], "r²SCAN": [{"eV_higher": 0.15, "net_spin_moment_mu_B": 0, "new_bonds_angstrom": {"N12–Ga57": 2.2, "Ga24–O249": 2.0, "Ga157–O249": 1.88, "Si179–O267": 1.72, "Si183–O267": 1.58}, "broken_bonds_angstrom": {"N12–Ga157": 3.69, "Ga136–O153": 2.79, "Si183–O249": 3.83}}, {"eV_higher": 4.4, "net_spin_moment_mu_B": 0, "new_bonds_angstrom": {"Si183–O267": 1.62}}]}}], "to_add_to_HSE06's_formation_energies_eV": {"with O from amorphous SiO₂ that is in equilibrium with the element Si": 4.29}, "charges_tried_and_not_held": {"HSE06": {"+2": "a hole lay in the stack's own filled states, wholly or in part"}, "r²SCAN": {"+2": "a hole lay in the stack's own filled states, wholly or in part"}}, "agreement_of_the_functionals": {"formation_energies_of_one_sign": "4 of 4"}, "run_times": ["r²SCAN relaxation in our DFT code (266 atoms): 59 s on 16 vCPUs (AMD EPYC).", "search of the defect's forms with the learned potential PET-MAD, 2 runs (267 atoms): 393 to 448 s each on 16 vCPUs (AMD EPYC, Intel Xeon).", "r²SCAN single point with a search for lower states in our DFT code (266 atoms): 203 s on 16 vCPUs (AMD EPYC).", "r²SCAN rough single points on the proposed forms in our DFT code, 5 runs (267 atoms): 75 to 361 s each on 16 vCPUs (AMD EPYC 9755, Intel Xeon 6975P-C, Intel Xeon Platinum 8259CL).", "r²SCAN relaxation in our DFT code, 37 runs (266 to 267 atoms): 12 to 46 s each on one H100.", "relaxations with a learned potential, and not DFT, 8 runs (267 atoms): 8 to 16 s each on one shared H100.", "r²SCAN single point with a search for lower states in our DFT code, 7 runs (267 atoms): 13 to 27 s each on one H100.", "HSE06 relaxation in our DFT code (266 atoms): 371 s on 16 vCPUs (AMD EPYC).", "HSE06 single point with a search for lower states in our DFT code (266 atoms): 41 s on one H200.", "HSE06 relaxation in our DFT code, 14 runs (267 to 533 atoms): 18 to 147 s each on one H100.", "HSE06 single point with a search for lower states in our DFT code, 8 runs (267 atoms): 39 to 131 s each on one H100.", "HISS single point with a search for lower states in our DFT code, 4 runs (267 atoms): 63 to 83 s each on one H100.", "HISS single point with a search for lower states in our DFT code (266 atoms): 93 s on one H200.", "TASK single point with a search for lower states in our DFT code, 4 runs (267 atoms): 14 to 21 s each on one H100.", "TASK single point with a search for lower states in our DFT code (266 atoms): 142 s on 16 vCPUs (AMD EPYC).", "HSE06 relaxation in our DFT code (532 atoms): 36 s on one H200."]}